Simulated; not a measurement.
{"formula": "CsIn2PuI6", "space_group": "P1", "property": "relaxed structure and formation energy", "method": {"name": "r²SCAN+rVV10", "program": "dft", "known_error": "On compounds of Pa to Cm in our tests, with or without rVV10, it missed over 50 measured formation enthalpies by 0.07 to 0.08 eV per atom and 147 volumes by 2.2% on average."}, "notes": ["A learned potential took the relaxation's first steps, and DFT finished it. No distortion of lower symmetry was looked for, except any that an order of spins or orbitals brings, so the crystal may be unstable against one.", "The values with spin–orbit coupling rest on a further run, with no atom moved and the spins started along c. All the others leave it out. With Pa to Cm we haven't tested the coupling's effect on the formation energy against measurement, and it can differ much between functionals and between programs.", "The hull is built from a list of measured and predicted phases of these elements, in the same method. Most of those were relaxed by a learned potential and then loosely by DFT, which in a few left the potential's cell as it was.", "In our tests the cohesive energies of Th to Cm missed by up to 1 eV per atom.", "The density takes Pu's mass number as 244.", "A label such as In1 counts that element's sites, in the structure's order.", "The formation energy is relative to bcc Cs, fcc In, distorted δ-Pu (not its usual form, antiferromagnetic in r²SCAN+rVV10, unlike the real metal) and solid I₂.", "Our list of phases has no other structure of this formula, so none was compared.", "A partly filled 5f shell has several states in r²SCAN, and a calculation can end in one that is up to 0.1 eV per atom above the lowest, with another gap and another ranking of the magnetic orders. An order of the 5f electrons can distort a crystal far more here than it really does: in our tests it strained a cubic one by 3.5%.", "The moments on plutonium are the spins alone, without the orbital moment, which opposes the spin and is usually as large or larger. The real moments on plutonium, and their order, may be quite different, or they may vanish. With five 5f electrons plutonium's real moment is about 1 μB at most, and with six it is zero, so a larger spin here doesn't mean a larger real moment.", "Plutonium has no stable isotope, so this crystal is radioactive.", "Its gap is called direct or indirect in the zone of the magnetic cell, which is twice as large as the crystal's primitive cell and folds its bands. r²SCAN puts the filled 5f levels of plutonium too high and the empty ones too low, so the real gap may be much wider than r²SCAN's, as it was by 1.5 to 2 eV in our tests of three dioxides.", "r²SCAN+rVV10 can choose the wrong magnetic order, or give one to a crystal that really has none."], "caution": "Some of these results are doubtful; see the notes after them.", "structure": {"cell": {"a": 7.673, "b": 8.674, "c": 8.69, "alpha": 95.46, "beta": 115.54, "gamma": 110.64}, "sites": [["Cs", "1a", 0, 0, 0], ["In", "1a", 0.6275, 0.2926, 0.8426], ["In", "1a", 0.6302, 0.8302, 0.4142], ["Pu", "1a", 0.9908, 0.4812, 0.4305], ["I", "1a", 0.1335, 0.2541, 0.6683], ["I", "1a", 0.1886, 0.4704, 0.1871], ["I", "1a", 0.3825, 0.828, 0.6617], ["I", "1a", 0.5988, 0.1299, 0.1743], ["I", "1a", 0.7403, 0.6333, 0.1442], ["I", "1a", 0.7964, 0.5797, 0.6495]], "relaxed_in": "r²SCAN+rVV10", "before_relaxation": {"source": "a calculated one from the Alexandria database", "space_group": "R3", "cell": {"a": 8.694, "c": 23.532}, "sites": [["Cs", "3a", 0, 0, 0], ["In", "3a", 0, 0, 0.1938], ["In", "3a", 0, 0, 0.7099], ["Pu", "3a", 0, 0, 0.5188], ["I", "9b", 0.0417, 0.3619, 0.1128], ["I", "9b", 0.0862, 0.7212, 0.2707]]}}, "values": {"formation_energy_eV_per_atom": -1.086, "energy_above_hull_meV_per_atom": 64, "cohesive_energy_eV_per_atom": 2.94, "band_gap_eV": 0.76, "gap_is_direct": false, "least_direct_gap_eV": 0.79, "density_g_per_cm3": 4.86, "volume_Å3_per_atom": 46.7, "magnetic_order": "antiferromagnetic", "kind_of_order_is_decided_in_this_method": false, "net_moment_μB_per_formula_unit": 0.0, "formation_energy_with_spin_orbit_eV_per_atom": -1.059, "band_gap_with_spin_orbit_eV": 0.82, "dimensions_of_bonding": 3, "is_polar": true, "nearest_neighbours_Å": {"Pu–I": 3.06, "In–I": 3.28, "Cs–I": 3.73}, "neighbours": {"Cs": "7 I at 3.73 to 4.38 Å and 2 In at 4.35 and 4.39 Å", "In1 and In2": "6 I at 3.28 to 3.80 Å", "Pu": "6 I at 3.06 to 3.15 Å [PuI₆ octahedron, angles 81 to 103°]", "I1": "1 Pu at 3.11 Å, 2 In at 3.29 and 3.80 Å and 1 Cs at 4.05 Å", "I2, I3, I5 and I6": "1 Pu at 3.06 to 3.15 Å, 2 In at 3.28 to 3.63 Å and 1 Cs at 3.73 to 3.94 Å", "I4": "1 Pu at 3.13 Å, 2 In at 3.38 and 3.49 Å and 2 Cs at 3.83 and 4.38 Å"}, "lowest_mixture_of_other_formulas": [{"formula": "InI", "space_group": "Cmcm", "share_of_atoms": 0.4, "formation_energy_eV_per_atom": -0.522, "structure_is_from": "the Materials Project"}, {"formula": "Cs2PuI5", "space_group": "Pnma", "share_of_atoms": 0.4, "formation_energy_eV_per_atom": -1.646, "structure_is_from": "Alexandria"}, {"formula": "PuI3", "space_group": "Cmcm", "share_of_atoms": 0.2, "formation_energy_eV_per_atom": -1.414, "structure_is_from": "the Materials Project"}], "energy_above_that_mixture_meV_per_atom": 64}, "notes_on_the_results": {"notes": ["The crystal's relaxation began in space group R3 with 10 atoms in the primitive cell, and didn't keep that symmetry.", "Through its 6 I, In1 shares a face with 1 Pu, and corners with 6 In (In–I–In 95 to 152°) and 3 Pu. Through its 6 I, In2 shares edges with 3 Pu, and corners with 6 In (In–I–In 95 to 152°). Through its 6 I, Pu shares a face with 1 In, edges with 3 In, and corners with 3 In. That count leaves out Cs.", "The magnetic order is undecided, since the lowest states are too close to rank with confidence.", "Spin–orbit coupling changes the gap by at most a third, and on average narrows the direct gaps by under a third of the least one, so the bands are taken not to be inverted by it. Its band edges weren't searched for again with spin–orbit coupling, so its gap with that may be too wide."]}, "run_times": {"relaxation_and_ground_state": ["The learned potential PET-OMat, first guess at the structure, which DFT may not use (10 atoms): 12 s on 4 vCPUs (AMD EPYC).", "r²SCAN+rVV10 single point, 3 runs (10 atoms, spin-polarised): from 79 s (3×3×3 k-mesh, light settings) to 5.9 min (25 k-points) on 4 vCPUs (Intel Xeon), summing to 8.6 min.", "r²SCAN+rVV10 single point, 5 runs (spin-polarised): from 37 s to 2.5 min (both of those: 20 atoms, 16 k-points, light settings) on 16 vCPUs (Intel Xeon), summing to 8.8 min.", "r²SCAN+rVV10 relaxation, 3 runs (10 atoms, spin-polarised): from 2.4 min (98 k-points, 2 steps) to 13 min (50 k-points, 15 steps) on 16 vCPUs (Intel Xeon), summing to 19 min.", "r²SCAN+rVV10 relaxation, 5 runs (20 atoms, spin-polarised): from 15 min (24 k-points, 2 steps) to 3.1 h (54 k-points, 16 steps) on 32 vCPUs (Intel Xeon), summing to 5.1 h.", "r²SCAN+rVV10 relaxation, with its SCF unconverged, 6 runs (20 atoms, spin-polarised): from 12 min (24 k-points) to 36 min (54 k-points) on 16 vCPUs (Intel Xeon), summing to 2.4 h.", "r²SCAN+rVV10 relaxation, unconverged (20 atoms, 24 k-points, spin-polarised, 30 steps): 2.9 h on 32 vCPUs (Intel Xeon).", "r²SCAN+rVV10 single point with band energies, with its SCF unconverged, 2 runs (20 atoms, 48 k-points, spin-polarised): 24 min (bands at 113 k-points) and 32 min (bands at 29 k-points) on 16 vCPUs (Intel Xeon).", "r²SCAN+rVV10 single point with band energies, 3 runs (20 atoms, spin-polarised): from 19 min (48 k-points, bands at 29 k-points) to 30 min (18 k-points, bands at 13 k-points) on 16 vCPUs (Intel Xeon), summing to 72 min.", "r²SCAN+rVV10+SOC single point with band energies, with its SCF unconverged (20 atoms, 18 k-points, bands at 13 k-points): 3.5 h on 16 vCPUs (Intel Xeon).", "r²SCAN+rVV10+SOC single point with band energies (20 atoms, 18 k-points, bands at 13 k-points): 2.1 h on 32 vCPUs (Intel Xeon).", "Together these used 462 vCPU-hours."]}}